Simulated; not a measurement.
{"formula": "BaCu2HfS4", "space_group": "I222", "property": "effective masses", "method": {"name": "r²SCAN without spin–orbit coupling or phonons, as the bare bands' conductivity masses, averaged over each edge's carriers at 300 K", "program": "The DFT code and BoltzTraP2 26.3.1", "known_error": "In our tests against HSE06 with spin–orbit coupling, r²SCAN's mean masses were 8% off for the electrons of 12 semiconductors and 13% off for the holes of nine, which were mostly too light."}, "notes": ["A carrier's mass is the harmonic mean over directions.", "The distance to the next band is the least at one k-point, among the states within 0.1 eV of the edge.", "Coordinates of k are in the reciprocal axes of the conventional cell.", "The remaining notes are on the crystal's structure and ground state.", "r²SCAN puts Cu's and Ag's filled d levels too high, so such a compound's gap is typically 0.6 to 1.1 eV too narrow, and can close."], "caution": "Some of these results are doubtful; see the notes after them.", "values": {"electron_mass_mₑ": 0.88, "electron_masses_by_direction_mₑ": {"along a": 0.56, "along c": 0.92, "along b": 1.9}, "electron_density_of_states_mass_mₑ": 1.9, "effective_density_of_conduction_states_at_300_K_per_cm3": 6.3e+19, "conduction_bottom_at": "near k = (0, 0.3, 0)", "distance_to_the_next_conduction_band_eV": 0.33, "hole_mass_mₑ": 0.7, "hole_masses_by_direction_mₑ": {"along c": 0.53, "along b": 0.55, "along a": 1.7}, "hole_density_of_states_mass_mₑ": 0.76, "effective_density_of_valence_states_at_300_K_per_cm3": 1.7e+19, "valence_top_at": "zone-boundary point k = (0, 0, 1)", "distance_to_the_next_valence_band_eV": 1.19}, "structure": {"cell": {"a": 6.151, "b": 7.516, "c": 8.329}, "sites": [["Ba", "2a", 0, 0, 0], ["Cu", "4j", 0, 0.5, 0.1496], ["Hf", "2c", 0, 0, 0.5], ["S", "8k", 0.2227, 0.1786, 0.326]], "relaxed_in": "r²SCAN", "starting_structure": "a calculated one from the Alexandria database"}, "ground_state": {"method": "r²SCAN", "program": "dft", "energy_above_hull_meV_per_atom": 83, "magnetic_order": "none"}, "notes_on_the_results": {"notes": ["HSE06 puts the conduction bottom near k = (0.7, 0, 0), so the electrons' masses may differ from these."]}, "run_times": {"this_property": ["r²SCAN single point with band energies, 2 runs (8 atoms, 45 k-points): 12 s (bands at 1 k-point) and 18 s (bands at 54 k-points) on 4 vCPUs (AMD EPYC).", "r²SCAN single point with band energies, 4 runs (8 atoms, 45 k-points): from 17 s (bands at 251 k-points) to 20 s (bands at 320 k-points) on 16 vCPUs (AMD EPYC), summing to 77 s.", "BoltzTraP2, band interpolation and Boltzmann transport (8 atoms, 3 bands, 535 irreducible k-points): 5 s on 4 vCPUs (AMD EPYC).", "Together these used 23 vCPU-minutes."]}}